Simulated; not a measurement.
{"formula": "TlAgNpSe3", "space_group": "Cmcm", "property": "electric field gradients and quadrupole couplings", "method": {"name": "r²SCAN+rVV10", "program": "dft", "known_error": "In our tests on 74 crystals, none a known magnet or with a U, 83 quadrupole couplings lay typically 10% from the measured ones, but small ones can be far off, and in four salts with nearly degenerate d orbitals Fe's Mössbauer splittings were mostly 1.6 to 3 times too large."}, "notes": ["The gradients are for atoms at rest. Vzz is the tensor's principal value of largest size. A site's number counts its element's sites in the structure's order.", "Spin–orbit coupling is left out, which can move the gradients at and beside Tl and Np. In our tests it moved some heavy elements' by next to nothing, and Bi's in Bi₂Se₃ by over half.", "We haven't compared a gradient at Tl with measurement, so the known error doesn't cover it.", "The remaining notes are on the crystal's structure and ground state.", "A partly filled 5f shell has several states in r²SCAN, and a calculation can end in one that is up to 0.1 eV per atom above the lowest, with another gap and another ranking of the magnetic orders.", "The ground state's moments on neptunium are the spins alone, without the orbital moments that spin–orbit coupling brings. The real moments on neptunium, and their order, may be quite different, or they may vanish.", "r²SCAN puts the filled 5f levels of neptunium too high and the empty ones too low, so the real gap may be much wider than r²SCAN's.", "r²SCAN+rVV10 can choose the wrong magnetic order, or give one to a crystal that really has none."], "caution": "Some of these results are doubtful; see the notes after them.", "values": {"sites": {"Tl": {"Vzz_1e21_V_per_m2": 3.43, "asymmetry": 0.9}, "Ag": {"Vzz_1e21_V_per_m2": -4.21, "asymmetry": 0.0, "Vzz_axis": "along c"}, "Np": {"Vzz_1e21_V_per_m2": null}, "Se1": {"Vzz_1e21_V_per_m2": -8.79, "asymmetry": 0.29}, "Se2": {"Vzz_1e21_V_per_m2": 12.4, "asymmetry": 0.09}}}, "structure": {"cell": {"a": 4.193, "b": 14.029, "c": 10.833}, "sites": [["Tl", "4c", 0, 0.2548, 0.25], ["Ag", "4c", 0, 0.5495, 0.25], ["Np", "4a", 0, 0, 0], ["Se", "4c", 0, 0.9323, 0.25], ["Se", "8f", 0, 0.3652, 0.5384]], "relaxed_in": "r²SCAN+rVV10", "starting_structure": "a calculated one from the Open Quantum Materials Database"}, "ground_state": {"method": "r²SCAN+rVV10", "program": "dft", "energy_above_hull_meV_per_atom": 0, "magnetic_order": "antiferromagnetic"}, "notes_on_the_results": {"notes": ["In 10²¹ V/m², Vzz comes out as +13.5 (asymmetry 0.89) at Np. That isn't given as a value, since the f shell may be partly filled, and this calculation can't be relied on for which of its orbitals are filled.", "By Löwdin's projections, Ag's d orbitals hold 9.80 electrons, and dxy + dx²−y² − (dxz + dyz)/2 − dz² is +0.04, with z along the axis of Vzz. These counts move charge from anions to cations, so they compare only between sites with like neighbours, and to about 0.03 electron. A positive imbalance makes Vzz more positive, but uneven p orbitals, which aren't counted, often outweigh it.", "The gradients are those of the magnetic state, whose order, uneven filling of the orbitals or slight distortion can give a site a gradient or an asymmetry that the structure's symmetry forbids. Where it makes a site's atoms differ, the largest is given. Vzz runs from −8.79 to −8.37 at Se1.", "Where the asymmetry is near 1, Vzz's sign and axis say little."]}, "run_times": {"this_property": ["r²SCAN+rVV10 single point with electric field gradients (24 atoms, 96 k-points, spin-polarised): 9.7 min on 16 vCPUs (Intel Xeon).", "r²SCAN+rVV10 single point (24 atoms, 96 k-points, spin-polarised): 8.6 min on 16 vCPUs (Intel Xeon).", "Together these used 4.9 vCPU-hours."]}}